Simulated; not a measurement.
{"formula": "CaSnS2F", "space_group": "P4/nmm", "property": "Mössbauer parameters", "of": {"nucleus": "119Sn"}, "method": {"name": "r²SCAN+rVV10", "program": "dft", "known_error": "In our tests its isomer shifts missed 27 measured ones by 0.12 mm/s on average, and its splittings were typically a quarter off, and too large for tin(II)."}, "notes": ["The parameters are for atoms at rest. Velocities are for the γ ray of 23.87 keV. The splitting has the sign of eQVzz, for the excited level's tabulated quadrupole moment Q of −132 mb (Stone, IAEA, INDC(NDS)-0833, 2021).", "The isomer shift is against CaSnO₃ or SnO₂, from the density at the nucleus by a straight line that is fitted to the measured shifts of 27 sites. How well it ranks similar crystals hasn't been tested.", "Spin–orbit coupling is left out, which can move the gradients at and beside Sn. In our tests it moved some heavy elements' by next to nothing, and Bi's in Bi₂Se₃ by over half."], "structure": {"origin_choice": 2, "cell": {"a": 3.761, "c": 14.019}, "sites": [["Ca", "2c", 0.25, 0.25, 0.0967], ["Sn", "2c", 0.25, 0.25, 0.6426], ["S", "2c", 0.25, 0.25, 0.396], ["S", "2c", 0.25, 0.25, 0.814], ["F", "2a", 0.75, 0.25, 0]], "relaxed_in": "r²SCAN+rVV10", "starting_structure": "a calculated one from the Alexandria database"}, "values": {"sites": {"Sn": {"isomer_shift_mm_per_s": 2.41, "quadrupole_splitting_mm_per_s": 1.39, "Vzz_1e21_V_per_m2": -16.7, "asymmetry": 0, "Vzz_axis": "along c (towards a neighbouring S)"}}}, "ground_state": {"method": "r²SCAN+rVV10", "program": "dft", "energy_above_hull_meV_per_atom": 45, "magnetic_order": "none"}, "notes_on_the_results": {"notes": ["By Löwdin's projections, Sn's valence shell holds 1.50 s and 1.87 p electrons, of which the p orbital along the axis of Vzz holds 0.68 electrons, and the two across it 0.59 each on average. These counts move charge from anions to cations, so they compare only between sites with like neighbours, and to about 0.03 electron. In our tests an imbalance of under 0.2 electron followed the gradient poorly. In a few test crystals an s electron was worth about +3.6 mm/s of shift, and a p electron −0.4."]}, "run_times": {"this_property": ["r²SCAN+rVV10 single point with electric field gradients, 2 runs (10 atoms): 12 s (972 k-points) and 15 s (1,936 k-points) on 16 vCPUs (AMD EPYC).", "r²SCAN+rVV10 single point (10 atoms, 486 k-points): 29 s on 4 vCPUs (AMD EPYC).", "Together these used 9.1 vCPU-minutes."]}}